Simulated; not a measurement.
{"formula": "Ti2IrPt", "space_group": "P4/mmm", "property": "Bader charges", "method": {"name": "r²SCAN, with Bader's analysis of the density", "program": "our DFT code", "known_error": "In our tests on over 100 crystals, our DFT code's and VASP's mean charges of an element differed by 0.01 e in the median, and by about 0.3 e at most, in perchlorates, where our DFT code's match a calculation with all the electrons."}, "notes": ["A Bader charge is not an oxidation state: in a salt it's usually smaller, and in an alloy it also counts how the atoms share the space.", "Our own script averages the atoms' charges, and gives any maximum of the density on a bond between two like atoms of a non-metal or metalloid to those atoms.", "Electrons between the atoms, as in an electride, count as an atom's unless the density has a maximum there.", "The values leave out spin–orbit coupling."], "caution": "The crystal's structure or ground state is in some doubt; see the notes after the results.", "structure": {"cell": {"a": 2.865, "c": 7.385}, "sites": [["Ti", "2g", 0, 0, 0.2393], ["Ir", "1c", 0.5, 0.5, 0], ["Pt", "1d", 0.5, 0.5, 0.5]], "relaxed_in": "r²SCAN", "starting_structure": "a calculated one from the Alexandria database"}, "values": {"mean_charges_e": {"Ti": 1.47, "Ir": -1.59, "Pt": -1.35}, "mean_basin_volumes_Å3": {"Ti": 9.4, "Ir": 20.6, "Pt": 21.2}}, "ground_state": {"method": "r²SCAN", "program": "our DFT code", "energy_above_hull_meV_per_atom": 26, "magnetic_order": "antiferromagnetic"}, "notes_on_the_results": {"notes": ["The remaining notes are on the crystal's structure and ground state.", "DFT often gives a metal weak moments that the real one lacks, so this one's may not be real."]}, "run_times": {"this_property": ["Our DFT code, r²SCAN single point with Bader charges (4 atoms, 3,468 k-points, spin-polarised): 1.8 min on 4 vCPUs (AMD EPYC)."]}}